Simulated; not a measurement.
{"material": "amorphous La oxynitride with 13% N", "nominal_atomic_percent": {"La": 41.52, "N": 7.6, "O": 50.88}, "how_its_cells_were_made": "The learned potential PET-MAD-S 1.6 cooled 6 melts of about 100 atoms (starting temperature 3800 to 4100 K) at 83 to 250 K/ps, with its pressure corrected to DFT's, to 45% of their starting temperature, and then to 300 K in a few ps. VASP, in r²SCAN+rVV10 without spin, then relaxed each glass's atoms and volume at 0 K. Springs kept the hot anions from pairing. So fast a quench leaves more disorder than a real glass has, and the composition may really crystallise or unmix.", "cell": "Number 1 of 6. One cell's values scatter about the glass's.", "atoms_in_the_cell": {"La": 42, "N": 8, "O": 51}, "structure": {"method": "A learned potential's quench, last relaxed in r²SCAN+rVV10 by our DFT code.", "cubic_cell_side_angstrom": 12.337, "positions_angstrom": {"La": [[5.66, 8.82, 12.3], [11.12, 9.55, 4.54], [9.75, 0.61, 3.61], [4.47, 10.16, 3.21], [11.83, 3.6, 3.16], [9.78, 11.74, 7.59], [3.99, 6.87, 6.11], [6.46, 2.51, 9.84], [0.64, 0.83, 6.03], [9.24, 6.15, 4.08], [6.71, 4.94, 6.81], [6.62, 3.15, 4.01], [11.86, 10.41, 0.86], [0.52, 2.77, 9.14], [2.84, 5.52, 9.7], [6.85, 11.2, 9.83], [9.24, 8.45, 10.2], [1.3, 7.2, 3.69], [0.26, 8.18, 9.54], [11.01, 6.86, 0.65], [9.33, 1.11, 11.51], [3.35, 3.46, 6.58], [3.09, 4.19, 3.26], [9.77, 2.85, 6.54], [6.44, 0.35, 6.35], [2.98, 11.38, 12.29], [2.19, 7.72, 0.26], [2.26, 9.78, 6.23], [2.46, 0.79, 3.01], [3.47, 0.37, 9.2], [0.22, 1.83, 0.16], [3.88, 8.98, 9.22], [6.25, 6.16, 10.45], [0.2, 5.89, 6.76], [9.96, 4.83, 9.71], [3.66, 3.12, 12.21], [8.53, 9.24, 2.15], [5.58, 6.61, 2.75], [8.21, 4.85, 0.82], [7.0, 9.14, 5.84], [0.2, 11.47, 9.81], [6.18, 0.91, 1.07]], "N": [[0.1, 8.22, 1.93], [4.02, 7.32, 10.89], [1.15, 9.75, 11.32], [6.9, 8.63, 10.16], [9.02, 8.63, 4.53], [4.22, 12.17, 1.87], [8.43, 4.22, 5.39], [6.19, 8.83, 2.39]], "O": [[7.6, 2.78, 11.88], [11.25, 4.11, 7.84], [2.18, 10.83, 8.37], [7.64, 1.37, 2.85], [10.72, 10.06, 9.06], [1.66, 4.45, 7.95], [1.58, 2.9, 1.83], [2.16, 2.47, 4.79], [7.7, 4.47, 8.96], [6.33, 6.95, 5.56], [10.43, 4.83, 1.86], [10.98, 2.9, 10.82], [2.03, 11.62, 4.85], [0.58, 6.66, 11.15], [7.28, 5.03, 2.88], [1.86, 3.65, 10.93], [8.97, 6.21, 11.28], [8.64, 0.86, 5.91], [3.03, 6.25, 2.19], [2.08, 7.47, 8.2], [11.15, 11.54, 5.65], [5.75, 2.7, 6.39], [4.48, 9.01, 6.98], [8.46, 0.81, 9.42], [3.63, 9.39, 1.0], [4.59, 10.78, 10.54], [8.98, 7.07, 1.92], [1.19, 12.22, 1.32], [4.77, 1.38, 11.27], [5.64, 0.55, 8.55], [7.61, 10.82, 7.5], [10.73, 6.9, 8.91], [2.13, 5.5, 5.28], [10.92, 1.81, 1.94], [4.8, 2.98, 2.13], [6.29, 6.39, 0.44], [11.26, 2.13, 4.89], [10.08, 8.97, 12.32], [11.58, 5.62, 4.6], [4.56, 5.4, 7.88], [5.91, 10.98, 4.93], [7.53, 11.84, 12.03], [2.28, 1.68, 7.7], [3.18, 8.45, 4.41], [0.49, 8.29, 5.71], [11.71, 0.84, 8.06], [4.83, 4.76, 4.7], [1.67, 0.78, 10.73], [11.3, 12.23, 11.65], [10.3, 10.86, 2.7], [4.87, 4.2, 10.57]]}}, "density": {"method": "The volume that VASP's r²SCAN+rVV10 gave after the learned potential's quench.", "known_error": "It was 4% from the measured density (root mean square) in 45 oxide glasses and dense films.", "g_per_cm3": 5.98}, "thermal_conductivity": {"method": "Calculated by the harmonic theory of Allen and Feldman, in r²SCAN+rVV10 without spin, by our plane-wave PAW DFT code. That relaxed the cell's atoms again at its volume, to 0.003 eV/Å, and found its force constants by perturbation theory, at 500 eV and Γ. They were interpolated to 4×4×4 wavevectors, with the long-ranged forces of the Born charges. A mode's diffusivity sums its couplings to the others by the heat flux, and we gave that sum's delta function a Gaussian's standard deviation of 0.73 meV, which is four spacings of the lower half of the modes. The modes have Bose–Einstein statistics, and the structure is frozen at every temperature. Anharmonicity, the long free paths of sound waves, any electrons' heat and a film's interfaces are left out.", "known_error": "It usually reads low, and it failed its check on films. For about 55 bulk oxide glasses at room temperature, it gave a median 0.8 of the measured value, and 0.65 to 1.1 for eight in ten. About a quarter of those were measured as diffusivities, which we multiplied by our own heat capacities. For 19 oxide and nitride films the median was 0.8 too, but that range was 0.5 to 1.6, and it predicted the changes between one laboratory's films no better than assuming none. In–Zn and In–Ga–Zn oxides read 0.45 to 0.75, and no oxide of Hf or Zr could be checked. Other temperatures are nearly unchecked, and the cold values can be much lower still, as Si₃N₄'s was at 100 K.", "at_300_k_w_per_m_k": 0.685, "along_x_y_and_z_at_300_k_w_per_m_k": [0.707, 0.692, 0.656], "by_temperature_w_per_m_k": {"100 K": 0.429, "150 K": 0.544, "200 K": 0.614, "250 K": 0.657, "300 K": 0.685, "400 K": 0.717, "500 K": 0.734, "600 K": 0.743}}, "dielectric_response": {"method": "Perturbation theory in r²SCAN+rVV10 by our DFT code, on a shifted 2×2×2 mesh, with the ions' part from the harmonic modes at Γ. One soft mode can dominate that part in a cell.", "known_error": "These weren't themselves checked against measurements. In 356 oxide cells both constants were a median 2% above those of a method in VASP, whose static constant erred by about 25% against measured oxides. That one was 1.6 to 1.8 times too high for five of nine films with much La or Zr, and only 0.4 to 0.6 of the four highest measured constants, those of Nb₂O₅, SrTa₂O₆, LaLuO₃ and a bismuth borate.", "electronic_dielectric_constant": 4.63, "static_dielectric_constant": 29.0, "mean_born_charges_e": {"La": 3.96, "N": -3.41, "O": -2.72}}, "notes_on_the_results": {"remarks": ["1 of the 6 melts showed Bragg peaks at first, and ended amorphous only when cooled again, faster."]}, "run_times": ["r²SCAN+rVV10 relaxation, perturbation theory with a field and Allen–Feldman sums in our DFT code (101 atoms): 812 s on 16 vCPUs (AMD EPYC)."]}